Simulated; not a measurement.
{"formula": "TcOF4", "space_group": "P6_3/m", "property": "refractive index and optical absorption", "method": {"name": "r²SCAN+rVV10 by independent particles, moved to HSE06's gap, without excitons, local fields, phonons or spin–orbit coupling", "program": "dft", "known_error": "We have no test on magnets, and in our tests on 54 other crystals with direct gaps over 1.2 eV, it missed the refractive index measured below the gap by 3% on average."}, "notes": ["In a magnet one shift for all transitions is crude, and those within an ion's own shell, which colour many such crystals, are missing.", "The onsets share the error of HSE06's gap. In our one test on a magnet of a 4d or 5d metal HSE06's gap was about 2 eV wider than the measured one, and in 44 magnetic insulators of 3d metals it missed by 0.7 eV on average.", "The remaining notes are on the crystal's structure and ground state.", "A real form can lie above another if it is made at high pressure or temperature. DFT can also misrank two forms, as r²SCAN puts rutile above anatase, and hcp Co above bcc.", "Another structure of this formula may hold other molecules, as an isomer does, and then isn't a form of the same compound.", "Without a U, the gap in r²SCAN+rVV10 of a compound with moments on an open d shell can be several times too narrow.", "r²SCAN+rVV10 can choose the wrong magnetic order, or give one to a crystal that really has none."], "caution": "The crystal's structure or ground state is in some doubt; see the notes after the results.", "values": {"refractive_index_at_long_wavelengths": 1.72, "electronic_permittivity": 2.96, "refractive_index_at_589_nm": 1.75, "refractive_index_at_589_nm_by_polarisation": {"across c": 1.77, "along c": 1.71}, "birefringence_at_long_wavelengths": 0.059, "birefringence_at_589_nm": 0.062, "abbe_number": 32, "onset_of_direct_absorption_at_1_per_μm_eV": 3.5, "onset_above_band_gap_eV": 0.04, "onset_of_direct_absorption_at_10_per_μm_eV": 6.21, "direct_absorption_at_589_nm_per_μm": 0, "efficiency_of_an_ideal_solar_cell_0.5_μm_thick_by_direct_absorption_percent": 0.8}, "structure": {"cell": {"a": 8.88, "c": 7.802}, "sites": [["Tc", "6h", 0.0577, 0.3976, 0.25], ["O", "6h", 0.4752, 0.1493, 0.25], ["F", "6h", 0.0767, 0.2022, 0.25], ["F", "6h", 0.1501, 0.6431, 0.25], ["F", "12i", 0.1128, 0.4205, 0.0191]], "relaxed_in": "r²SCAN+rVV10", "starting_structure": "a measured one from the Crystallography Open Database"}, "ground_state": {"method": "r²SCAN+rVV10", "program": "dft", "energy_above_hull_meV_per_atom": 13, "magnetic_order": "antiferromagnetic", "kind_of_order_is_decided_in_this_method": false}, "notes_on_the_results": {"notes": ["Every transition is moved up by 1.67 eV, which makes the least direct gap 3.46 eV, as in HSE06. That is also its band gap, to within 0.02 eV.", "The transition across r²SCAN+rVV10's least direct gap, at K, is forbidden or nearly so: its Kane energy 2|p|²/m is under 0.01 eV. The first transition at that point whose mean Kane energy is 1 eV or more lies 3.00 eV higher.", "The polarisations' onsets lie close together: their spread, from where one reaches 1 per μm to where all do, is 0.06 eV.", "Up to 10 eV, the mean ε₂, smoothed by 0.1 eV, has a peak of 6.3 at 6.9 eV.", "The remaining notes are on the crystal's structure and ground state.", "The crystal lies 13 meV per atom above another structure of this formula, one built by analogy with a form of ReOF₄, in space group C2/c.", "The magnetic order is undecided, since the lowest states are too close to rank with confidence."]}, "run_times": {"this_property": ["HSE06 single point with band energies (36 atoms, 3×3×3 k-mesh, bands at 4 k-points, spin-polarised): 92 s on 32 vCPUs (Intel Xeon).", "r²SCAN+rVV10 single point with independent-particle optics (36 atoms, 5×5×5 k-mesh, 289 bands, k·p interpolation between the k-points, spin-polarised): 3.4 min on 16 vCPUs (Intel Xeon).", "r²SCAN+rVV10 single point with independent-particle optics (36 atoms, 5×5×5 k-mesh, 1 k-point for the optics, 82 empty bands, spin-polarised): 88 s on 16 vCPUs (Intel Xeon).", "Together these used 2.1 vCPU-hours."]}}